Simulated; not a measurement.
{"series": "dissociative adsorption, as the crystal changes (reaction: Si₄H₁₀(g) → Si₂H₅* + Si₂H₅*; face: (111)-2×2 with adatoms; cover of the other sites: none; site: an adatom and the nearest rest atom)", "what_changes": "the crystal", "about": "These values are gathered from the members' own records, and the series may have further members that aren't given here. A pair of members is compared in the methods that have both. The methods disagree on it if two put it in opposite orders, each by more than any stated margin, and it's otherwise too close to tell if one is within that margin. Signs are counted likewise. A percentage is null where the mean size is within the margin. Agreement between methods doesn't show that they're right.", "quantities": [{"quantity": "the barrier from the lowest earlier minimum on the surface to the saddle, in eV", "methods_and_checks": ["Plane-wave PAW DFT on slabs in the DFT code, with no zero-point terms. A learned potential proposed the structures, r²SCAN+rVV10 converged them, and any other method is a single point on those. This sort of step missed our check against measurements. Against 3 measured activation energies of hydrides' and HCl's sticking on Si(001) and Ge(001), with zero-point terms added and the lowest of our mechanisms for each, r²SCAN+rVV10 was off by 0.33 eV on average (98% of their mean size), and too low in each. On the same structures the error was 0.26 eV (77%) in HSE06-D3(BJ), 0.21 eV (62%) in rev-vdW-DF2, 0.19 eV (57%) in RPBE. An apparent activation energy of sticking is only a rough measure of the saddle's energy from the gas. RPBE has no dispersion term, so can put a state that dispersion binds, as it does a large adsorbed molecule, far too high. The methods' agreement is therefore also counted without it."], "members": [{"member": "Ge, at an adatom and the nearest rest atom (bare Ge and bare Ge)", "r²SCAN+rVV10": 0.64, "HSE06-D3(BJ)": 0.67, "rev-vdW-DF2": 0.73, "RPBE": 0.88}, {"member": "Si, at an adatom and the nearest rest atom (bare Si and bare Si)", "r²SCAN+rVV10": 0.4, "HSE06-D3(BJ)": 0.43, "rev-vdW-DF2": 0.43, "RPBE": 0.45}], "agreement": {"margin": 0.03, "all methods but RPBE": {"on_each_member's_sign": {"agree": 2, "disagree": 0}, "on_each_pair's_order": {"agree": 1, "disagree": 0}}, "all methods": {"on_each_member's_sign": {"agree": 2, "disagree": 0}, "on_each_pair's_order": {"agree": 1, "disagree": 0}}, "HSE06-D3(BJ) against r²SCAN+rVV10": {"on_each_member's_sign": {"agree": 2, "disagree": 0}, "on_each_pair's_order": {"agree": 1, "disagree": 0}, "mean_difference": 0.03, "mean_absolute_difference_as_percent_of_the_mean_size": 5.8, "mean_absolute_difference_in_changes_between_members_as_percent_of_their_mean_size": 0.0}, "rev-vdW-DF2 against r²SCAN+rVV10": {"on_each_member's_sign": {"agree": 2, "disagree": 0}, "on_each_pair's_order": {"agree": 1, "disagree": 0}, "mean_difference": 0.06, "mean_absolute_difference_as_percent_of_the_mean_size": 11.5, "mean_absolute_difference_in_changes_between_members_as_percent_of_their_mean_size": 25.0}, "RPBE against r²SCAN+rVV10": {"on_each_member's_sign": {"agree": 2, "disagree": 0}, "on_each_pair's_order": {"agree": 1, "disagree": 0}, "mean_difference": 0.145, "mean_absolute_difference_as_percent_of_the_mean_size": 27.9, "mean_absolute_difference_in_changes_between_members_as_percent_of_their_mean_size": 79.2}}}, {"quantity": "the largest rise on the whole way from the reactants to the products, any desorption included, in eV", "methods_and_checks": ["Plane-wave PAW DFT on slabs in the DFT code, with no zero-point terms. A learned potential proposed the structures, r²SCAN+rVV10 converged them, and any other method is a single point on those. This sort of step missed our check against measurements. Against 3 measured activation energies of hydrides' and HCl's sticking on Si(001) and Ge(001), with zero-point terms added and the lowest of our mechanisms for each, r²SCAN+rVV10 was off by 0.33 eV on average (98% of their mean size), and too low in each. On the same structures the error was 0.26 eV (77%) in HSE06-D3(BJ), 0.21 eV (62%) in rev-vdW-DF2, 0.19 eV (57%) in RPBE. An apparent activation energy of sticking is only a rough measure of the saddle's energy from the gas. RPBE has no dispersion term, so can put a state that dispersion binds, as it does a large adsorbed molecule, far too high. The methods' agreement is therefore also counted without it."], "members": [{"member": "Ge, at an adatom and the nearest rest atom (bare Ge and bare Ge)", "r²SCAN+rVV10": 0.64, "HSE06-D3(BJ)": 0.67, "rev-vdW-DF2": 0.73, "RPBE": 1.23}, {"member": "Si, at an adatom and the nearest rest atom (bare Si and bare Si)", "r²SCAN+rVV10": 0.4, "HSE06-D3(BJ)": 0.43, "rev-vdW-DF2": 0.43, "RPBE": 0.77}], "agreement": {"margin": 0.03, "all methods but RPBE": {"on_each_member's_sign": {"agree": 2, "disagree": 0}, "on_each_pair's_order": {"agree": 1, "disagree": 0}}, "all methods": {"on_each_member's_sign": {"agree": 2, "disagree": 0}, "on_each_pair's_order": {"agree": 1, "disagree": 0}}, "HSE06-D3(BJ) against r²SCAN+rVV10": {"on_each_member's_sign": {"agree": 2, "disagree": 0}, "on_each_pair's_order": {"agree": 1, "disagree": 0}, "mean_difference": 0.03, "mean_absolute_difference_as_percent_of_the_mean_size": 5.8, "mean_absolute_difference_in_changes_between_members_as_percent_of_their_mean_size": 0.0}, "rev-vdW-DF2 against r²SCAN+rVV10": {"on_each_member's_sign": {"agree": 2, "disagree": 0}, "on_each_pair's_order": {"agree": 1, "disagree": 0}, "mean_difference": 0.06, "mean_absolute_difference_as_percent_of_the_mean_size": 11.5, "mean_absolute_difference_in_changes_between_members_as_percent_of_their_mean_size": 25.0}, "RPBE against r²SCAN+rVV10": {"on_each_member's_sign": {"agree": 2, "disagree": 0}, "on_each_pair's_order": {"agree": 1, "disagree": 0}, "mean_difference": 0.48, "mean_absolute_difference_as_percent_of_the_mean_size": 92.3, "mean_absolute_difference_in_changes_between_members_as_percent_of_their_mean_size": 91.7}}}, {"quantity": "the saddle's energy from the gas, in eV", "methods_and_checks": ["Plane-wave PAW DFT on slabs in the DFT code, with no zero-point terms. A learned potential proposed the structures, r²SCAN+rVV10 converged them, and any other method is a single point on those. This sort of step missed our check against measurements. Against 3 measured activation energies of hydrides' and HCl's sticking on Si(001) and Ge(001), with zero-point terms added and the lowest of our mechanisms for each, r²SCAN+rVV10 was off by 0.33 eV on average (98% of their mean size), and too low in each. On the same structures the error was 0.26 eV (77%) in HSE06-D3(BJ), 0.21 eV (62%) in rev-vdW-DF2, 0.19 eV (57%) in RPBE. An apparent activation energy of sticking is only a rough measure of the saddle's energy from the gas. RPBE has no dispersion term, so can put a state that dispersion binds, as it does a large adsorbed molecule, far too high. The methods' agreement is therefore also counted without it."], "members": [{"member": "Ge, at an adatom and the nearest rest atom (bare Ge and bare Ge)", "r²SCAN+rVV10": 0.07, "HSE06-D3(BJ)": -0.23, "rev-vdW-DF2": 0.16, "RPBE": 1.23}, {"member": "Si, at an adatom and the nearest rest atom (bare Si and bare Si)", "r²SCAN+rVV10": -0.18, "HSE06-D3(BJ)": -0.5, "rev-vdW-DF2": -0.21, "RPBE": 0.77}], "agreement": {"margin": 0.03, "all methods but RPBE": {"on_each_member's_sign": {"agree": 1, "disagree": 1}, "on_each_pair's_order": {"agree": 1, "disagree": 0}}, "all methods": {"on_each_member's_sign": {"agree": 0, "disagree": 2}, "on_each_pair's_order": {"agree": 1, "disagree": 0}}, "HSE06-D3(BJ) against r²SCAN+rVV10": {"on_each_member's_sign": {"agree": 1, "disagree": 1}, "on_each_pair's_order": {"agree": 1, "disagree": 0}, "mean_difference": -0.31, "mean_absolute_difference_as_percent_of_the_mean_size": 248.0, "mean_absolute_difference_in_changes_between_members_as_percent_of_their_mean_size": 8.0}, "rev-vdW-DF2 against r²SCAN+rVV10": {"on_each_member's_sign": {"agree": 2, "disagree": 0}, "on_each_pair's_order": {"agree": 1, "disagree": 0}, "mean_difference": 0.03, "mean_absolute_difference_as_percent_of_the_mean_size": 48.0, "mean_absolute_difference_in_changes_between_members_as_percent_of_their_mean_size": 48.0}, "RPBE against r²SCAN+rVV10": {"on_each_member's_sign": {"agree": 1, "disagree": 1}, "on_each_pair's_order": {"agree": 1, "disagree": 0}, "mean_difference": 1.05, "mean_absolute_difference_as_percent_of_the_mean_size": 844.0, "mean_absolute_difference_in_changes_between_members_as_percent_of_their_mean_size": 84.0}}}, {"quantity": "the adsorption energy, in eV", "methods_and_checks": ["Plane-wave PAW DFT on slabs in the DFT code, with no zero-point terms. A learned potential proposed the structures, r²SCAN+rVV10 converged them, and any other method is a single point on those. This sort of step missed our check against measurements. Against 3 measured activation energies of hydrides' and HCl's sticking on Si(001) and Ge(001), with zero-point terms added and the lowest of our mechanisms for each, r²SCAN+rVV10 was off by 0.33 eV on average (98% of their mean size), and too low in each. On the same structures the error was 0.26 eV (77%) in HSE06-D3(BJ), 0.21 eV (62%) in rev-vdW-DF2, 0.19 eV (57%) in RPBE. An apparent activation energy of sticking is only a rough measure of the saddle's energy from the gas. RPBE has no dispersion term, so can put a state that dispersion binds, as it does a large adsorbed molecule, far too high. The methods' agreement is therefore also counted without it."], "members": [{"member": "Ge, at an adatom and the nearest rest atom (bare Ge and bare Ge)", "r²SCAN+rVV10": -0.57, "HSE06-D3(BJ)": -0.9, "rev-vdW-DF2": -0.56, "RPBE": 0.35}, {"member": "Si, at an adatom and the nearest rest atom (bare Si and bare Si)", "r²SCAN+rVV10": -0.59, "HSE06-D3(BJ)": -0.94, "rev-vdW-DF2": -0.65, "RPBE": 0.32}], "agreement": {"margin": 0.03, "all methods but RPBE": {"on_each_member's_sign": {"agree": 2, "disagree": 0}, "on_each_pair's_order": {"agree": 0, "disagree": 0, "too_close_to_tell": 1}}, "all methods": {"on_each_member's_sign": {"agree": 0, "disagree": 2}, "on_each_pair's_order": {"agree": 0, "disagree": 0, "too_close_to_tell": 1}}, "HSE06-D3(BJ) against r²SCAN+rVV10": {"on_each_member's_sign": {"agree": 2, "disagree": 0}, "on_each_pair's_order": {"agree": 0, "disagree": 0, "too_close_to_tell": 1}, "mean_difference": -0.34, "mean_absolute_difference_as_percent_of_the_mean_size": 58.6, "mean_absolute_difference_in_changes_between_members_as_percent_of_their_mean_size": null}, "rev-vdW-DF2 against r²SCAN+rVV10": {"on_each_member's_sign": {"agree": 2, "disagree": 0}, "on_each_pair's_order": {"agree": 0, "disagree": 0, "too_close_to_tell": 1}, "mean_difference": -0.025, "mean_absolute_difference_as_percent_of_the_mean_size": 6.0, "mean_absolute_difference_in_changes_between_members_as_percent_of_their_mean_size": null}, "RPBE against r²SCAN+rVV10": {"on_each_member's_sign": {"agree": 0, "disagree": 2}, "on_each_pair's_order": {"agree": 0, "disagree": 0, "too_close_to_tell": 1}, "mean_difference": 0.915, "mean_absolute_difference_as_percent_of_the_mean_size": 157.8, "mean_absolute_difference_in_changes_between_members_as_percent_of_their_mean_size": null}}}, {"quantity": "the reaction energy, in eV", "methods_and_checks": ["Plane-wave PAW DFT on slabs in the DFT code, with no zero-point terms. A learned potential proposed the structures, r²SCAN+rVV10 converged them, and any other method is a single point on those. This sort of step missed our check against measurements. Against 3 measured activation energies of hydrides' and HCl's sticking on Si(001) and Ge(001), with zero-point terms added and the lowest of our mechanisms for each, r²SCAN+rVV10 was off by 0.33 eV on average (98% of their mean size), and too low in each. On the same structures the error was 0.26 eV (77%) in HSE06-D3(BJ), 0.21 eV (62%) in rev-vdW-DF2, 0.19 eV (57%) in RPBE. An apparent activation energy of sticking is only a rough measure of the saddle's energy from the gas. RPBE has no dispersion term, so can put a state that dispersion binds, as it does a large adsorbed molecule, far too high. The methods' agreement is therefore also counted without it."], "members": [{"member": "Ge, at an adatom and the nearest rest atom (bare Ge and bare Ge)", "r²SCAN+rVV10": -1.53, "HSE06-D3(BJ)": -1.91, "rev-vdW-DF2": -1.21, "RPBE": -0.34}, {"member": "Si, at an adatom and the nearest rest atom (bare Si and bare Si)", "r²SCAN+rVV10": -2.39, "HSE06-D3(BJ)": -2.8, "rev-vdW-DF2": -2.23, "RPBE": -1.36}], "agreement": {"margin": 0.03, "all methods but RPBE": {"on_each_member's_sign": {"agree": 2, "disagree": 0}, "on_each_pair's_order": {"agree": 1, "disagree": 0}}, "all methods": {"on_each_member's_sign": {"agree": 2, "disagree": 0}, "on_each_pair's_order": {"agree": 1, "disagree": 0}}, "HSE06-D3(BJ) against r²SCAN+rVV10": {"on_each_member's_sign": {"agree": 2, "disagree": 0}, "on_each_pair's_order": {"agree": 1, "disagree": 0}, "mean_difference": -0.395, "mean_absolute_difference_as_percent_of_the_mean_size": 20.2, "mean_absolute_difference_in_changes_between_members_as_percent_of_their_mean_size": 3.5}, "rev-vdW-DF2 against r²SCAN+rVV10": {"on_each_member's_sign": {"agree": 2, "disagree": 0}, "on_each_pair's_order": {"agree": 1, "disagree": 0}, "mean_difference": 0.24, "mean_absolute_difference_as_percent_of_the_mean_size": 12.2, "mean_absolute_difference_in_changes_between_members_as_percent_of_their_mean_size": 18.6}, "RPBE against r²SCAN+rVV10": {"on_each_member's_sign": {"agree": 2, "disagree": 0}, "on_each_pair's_order": {"agree": 1, "disagree": 0}, "mean_difference": 1.11, "mean_absolute_difference_as_percent_of_the_mean_size": 56.6, "mean_absolute_difference_in_changes_between_members_as_percent_of_their_mean_size": 18.6}}}]}